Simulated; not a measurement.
{"series": "Ions by the loss of X from Ge(OH)X3, in the gas", "what_changes": "the ligand X", "about": "These values are gathered from the members' own records, and the series may have further members that aren't given here. A pair of members is compared in the methods that have both. The methods disagree on it if two put it in opposite orders, each by more than any stated margin, and it's otherwise too close to tell if one is within that margin. Signs are counted likewise. A percentage is null where the mean size is within the margin. Agreement between methods doesn't show that they're right.", "quantities": [{"quantity": "the threshold at 0 K of dissociative attachment, with the electron on what is lost, in eV", "methods_and_checks": ["A threshold is the least energy that an electron has to bring for the parts at rest, with no barrier or resonance calculated, and a negative one means that the step gives out energy. Single points in PySCF, in a triple-zeta basis with diffuse functions (quadruple zeta for CCSD(T)), on ωB97X-D3(BJ) structures, with a shared spin–orbit shift and, unless the value is vertical, zero-point energy. A member may never have been made. Each ion has the lowest form that any start reached. Other isomers weren't searched for, and may lie lower. Thresholds of attachment aren't checked against measurements."], "members": [{"member": "e⁻ + GeH3(OH) → GeH2(OH) + H⁻ (X = H)", "ωB97M-V": 2.71, "PBE0-D3(BJ)": 2.79, "r²SCAN-D4": 2.7, "B2GP-PLYP-D3(BJ)": 2.95, "CCSD(T)": 2.84}, {"member": "e⁻ + GeMe3(OH) → GeMe2(OH) + CH3⁻ (X = Me)", "ωB97M-V": 3.35, "PBE0-D3(BJ)": 3.38, "r²SCAN-D4": 3.25, "B2GP-PLYP-D3(BJ)": 3.41, "CCSD(T)": 3.41}, {"member": "e⁻ + GeF3(OH) → GeF2(OH) + F⁻ (X = F)", "ωB97M-V": 1.94, "PBE0-D3(BJ)": 1.93, "r²SCAN-D4": 1.93, "B2GP-PLYP-D3(BJ)": 1.99, "CCSD(T)": 2.15}, {"member": "e⁻ + GeCl3(OH) → GeCl2(OH) + Cl⁻ (X = Cl)", "ωB97M-V": 0.28, "PBE0-D3(BJ)": 0.29, "r²SCAN-D4": 0.21, "B2GP-PLYP-D3(BJ)": 0.35, "CCSD(T)": 0.41}], "agreement": {"margin": 0.05, "all methods": {"on_each_member's_sign": {"agree": 4, "disagree": 0}, "on_each_pair's_order": {"agree": 6, "disagree": 0}}, "PBE0-D3(BJ) against ωB97M-V": {"on_each_member's_sign": {"agree": 4, "disagree": 0}, "on_each_pair's_order": {"agree": 6, "disagree": 0}, "mean_difference": 0.0275, "mean_absolute_difference_as_percent_of_the_mean_size": 1.6, "mean_absolute_difference_in_changes_between_members_as_percent_of_their_mean_size": 2.9}, "r²SCAN-D4 against ωB97M-V": {"on_each_member's_sign": {"agree": 4, "disagree": 0}, "on_each_pair's_order": {"agree": 6, "disagree": 0}, "mean_difference": -0.0475, "mean_absolute_difference_as_percent_of_the_mean_size": 2.3, "mean_absolute_difference_in_changes_between_members_as_percent_of_their_mean_size": 3.3}, "B2GP-PLYP-D3(BJ) against ωB97M-V": {"on_each_member's_sign": {"agree": 4, "disagree": 0}, "on_each_pair's_order": {"agree": 6, "disagree": 0}, "mean_difference": 0.105, "mean_absolute_difference_as_percent_of_the_mean_size": 5.1, "mean_absolute_difference_in_changes_between_members_as_percent_of_their_mean_size": 5.8}, "CCSD(T) against ωB97M-V": {"on_each_member's_sign": {"agree": 4, "disagree": 0}, "on_each_pair's_order": {"agree": 6, "disagree": 0}, "mean_difference": 0.132, "mean_absolute_difference_as_percent_of_the_mean_size": 6.4, "mean_absolute_difference_in_changes_between_members_as_percent_of_their_mean_size": 4.5}}}, {"quantity": "the threshold at 0 K of dissociative ionisation, in eV", "methods_and_checks": ["A threshold is the least energy that an electron has to bring for the parts at rest, with no barrier or resonance calculated, and a negative one means that the step gives out energy. Single points in PySCF, in a triple-zeta basis with diffuse functions (quadruple zeta for CCSD(T)), on ωB97X-D3(BJ) structures, with a shared spin–orbit shift and, unless the value is vertical, zero-point energy. A member may never have been made. Each ion has the lowest form that any start reached. Other isomers weren't searched for, and may lie lower. The check that follows covers only the members that are marked as within it. On 16 measured thresholds of dissociative ionisation (of halomethanes, three hydrides and three carbonyls), ωB97M-V is off by a mean of 0.25 eV (2.1%), which passes the limit of 3% that was set beforehand, as do its trends."], "members": [{"member": "e⁻ + GeH3(OH) → GeH2(OH)⁺ + H + 2 e⁻ (X = H)", "ωB97M-V": 10.95, "PBE0-D3(BJ)": 10.93, "r²SCAN-D4": 11.02, "B2GP-PLYP-D3(BJ)": 10.92, "CCSD(T)": 11.05}, {"member": "e⁻ + GeF3(OH) → GeF2(OH)⁺ + F + 2 e⁻ (X = F)", "ωB97M-V": 14.51, "PBE0-D3(BJ)": 14.41, "r²SCAN-D4": 14.54, "B2GP-PLYP-D3(BJ)": 14.53, "CCSD(T)": 14.63}, {"member": "e⁻ + GeCl3(OH) → GeCl2(OH)⁺ + Cl + 2 e⁻ (X = Cl)", "ωB97M-V": 12.1, "PBE0-D3(BJ)": 12.09, "r²SCAN-D4": 12.13, "B2GP-PLYP-D3(BJ)": 12.06, "CCSD(T)": 12.12}], "agreement": {"margin": 0.05, "all methods": {"on_each_member's_sign": {"agree": 3, "disagree": 0}, "on_each_pair's_order": {"agree": 3, "disagree": 0}}, "PBE0-D3(BJ) against ωB97M-V": {"on_each_member's_sign": {"agree": 3, "disagree": 0}, "on_each_pair's_order": {"agree": 3, "disagree": 0}, "mean_difference": -0.0433, "mean_absolute_difference_as_percent_of_the_mean_size": 0.3, "mean_absolute_difference_in_changes_between_members_as_percent_of_their_mean_size": 2.5}, "r²SCAN-D4 against ωB97M-V": {"on_each_member's_sign": {"agree": 3, "disagree": 0}, "on_each_pair's_order": {"agree": 3, "disagree": 0}, "mean_difference": 0.0433, "mean_absolute_difference_as_percent_of_the_mean_size": 0.3, "mean_absolute_difference_in_changes_between_members_as_percent_of_their_mean_size": 1.1}, "B2GP-PLYP-D3(BJ) against ωB97M-V": {"on_each_member's_sign": {"agree": 3, "disagree": 0}, "on_each_pair's_order": {"agree": 3, "disagree": 0}, "mean_difference": -0.0167, "mean_absolute_difference_as_percent_of_the_mean_size": 0.2, "mean_absolute_difference_in_changes_between_members_as_percent_of_their_mean_size": 1.7}, "CCSD(T) against ωB97M-V": {"on_each_member's_sign": {"agree": 3, "disagree": 0}, "on_each_pair's_order": {"agree": 3, "disagree": 0}, "mean_difference": 0.08, "mean_absolute_difference_as_percent_of_the_mean_size": 0.6, "mean_absolute_difference_in_changes_between_members_as_percent_of_their_mean_size": 2.8}}}, {"quantity": "the threshold at 0 K of dissociative attachment, with the electron on what remains, in eV", "methods_and_checks": ["A threshold is the least energy that an electron has to bring for the parts at rest, with no barrier or resonance calculated, and a negative one means that the step gives out energy. Single points in PySCF, in a triple-zeta basis with diffuse functions (quadruple zeta for CCSD(T)), on ωB97X-D3(BJ) structures, with a shared spin–orbit shift and, unless the value is vertical, zero-point energy. A member may never have been made. Each ion has the lowest form that any start reached. Other isomers weren't searched for, and may lie lower. Thresholds of attachment aren't checked against measurements."], "members": [{"member": "e⁻ + GeH3(OH) → GeH2(OH)⁻ + H (X = H)", "ωB97M-V": 1.76, "PBE0-D3(BJ)": 1.75, "r²SCAN-D4": 1.77, "B2GP-PLYP-D3(BJ)": 1.84, "CCSD(T)": 1.86}, {"member": "e⁻ + GeF3(OH) → GeF2(OH)⁻ + F (X = F)", "ωB97M-V": 1.9, "PBE0-D3(BJ)": 1.94, "r²SCAN-D4": 2.05, "B2GP-PLYP-D3(BJ)": 2.05, "CCSD(T)": 2.15}, {"member": "e⁻ + GeCl3(OH) → GeCl2(OH)⁻ + Cl (X = Cl)", "ωB97M-V": 0.29, "PBE0-D3(BJ)": 0.4, "r²SCAN-D4": 0.4, "B2GP-PLYP-D3(BJ)": 0.36, "CCSD(T)": 0.4}], "agreement": {"margin": 0.05, "all methods": {"on_each_member's_sign": {"agree": 3, "disagree": 0}, "on_each_pair's_order": {"agree": 3, "disagree": 0}}, "PBE0-D3(BJ) against ωB97M-V": {"on_each_member's_sign": {"agree": 3, "disagree": 0}, "on_each_pair's_order": {"agree": 3, "disagree": 0}, "mean_difference": 0.0467, "mean_absolute_difference_as_percent_of_the_mean_size": 4.1, "mean_absolute_difference_in_changes_between_members_as_percent_of_their_mean_size": 7.5}, "r²SCAN-D4 against ωB97M-V": {"on_each_member's_sign": {"agree": 3, "disagree": 0}, "on_each_pair's_order": {"agree": 3, "disagree": 0}, "mean_difference": 0.09, "mean_absolute_difference_as_percent_of_the_mean_size": 6.8, "mean_absolute_difference_in_changes_between_members_as_percent_of_their_mean_size": 8.7}, "B2GP-PLYP-D3(BJ) against ωB97M-V": {"on_each_member's_sign": {"agree": 3, "disagree": 0}, "on_each_pair's_order": {"agree": 3, "disagree": 0}, "mean_difference": 0.1, "mean_absolute_difference_as_percent_of_the_mean_size": 7.6, "mean_absolute_difference_in_changes_between_members_as_percent_of_their_mean_size": 5.0}, "CCSD(T) against ωB97M-V": {"on_each_member's_sign": {"agree": 3, "disagree": 0}, "on_each_pair's_order": {"agree": 3, "disagree": 0}, "mean_difference": 0.153, "mean_absolute_difference_as_percent_of_the_mean_size": 11.6, "mean_absolute_difference_in_changes_between_members_as_percent_of_their_mean_size": 9.3}}}]}